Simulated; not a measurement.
{"title": "A matched pair for the selective deposition of Mo: MoO₂Cl₂, with BuPO₃H₂ as the inhibitor, on oxidised W and on HfO₂", "precursor": "MoO₂Cl₂ [dichlorodioxomolybdenum]", "inhibitor": "BuPO₃H₂ [butylphosphonic acid]", "co-reactant": "H₂ [hydrogen]", "series": ["Selective deposition: MoO₂Cl₂ [dichlorodioxomolybdenum], after BuPO₃H₂ [butylphosphonic acid], on two surfaces. The first is each member in turn, and the second is amorphous HfO₂ with 6.7 OH per nm²", "Selective deposition: MoO₂Cl₂ [dichlorodioxomolybdenum], after each inhibitor, on two surfaces. The first is amorphous WO₃ with 4.1 OH per nm² (a model of tungsten's native oxide), and the second is amorphous HfO₂ with 6.7 OH per nm²"], "method": "Plane-wave PAW DFT, on periodic slabs. Learned potentials quenched any glass and proposed the poses and paths, and r²SCAN+rVV10 refined the lowest, so it gives the structures, bond lengths and charges. The other functionals' energies are single points on those structures, with hybrids only where the slab has a gap. A lower pose or path may exist, and only a few sorts of first reaction were searched. On a layer those were up to three sorts at what is left of the surface, and one attack on the inhibitor.", "known_errors": "Such calculations failed our test of whether they predict a measured selectivity. A kinetic rule, which we fixed beforehand, turned their energies into a call of growth on one surface, on the other, or with no selectivity. It was right for 22 of 50 published cases (44%), where always saying “no selectivity” is right for 25. Of the 25 selective cases it got 6 and had 3 backwards, and it called 9 of the other 25 selective. Where all the functionals agreed it was right for 19 of 38. On 24 further cases it got 11, as does that same guess. This tests the slabs, the energies and that rule together, and says nothing of any one energy's accuracy. The simpler comparisons of rates that are given here weren't tested themselves, and neither they nor the methods' agreement should be read as a forecast of whether or where a film grows. Each surface is one small, ideal patch, which is taken to stay as it is. A rate is that of the most reactive site that was found, however scarce, so a face with few such sites can seem as reactive as one with many. Steps, grain boundaries, dirt, later reactions, the precursor's decomposition in the gas and the growth of nuclei are left out, so a ratio of first steps' rates isn't a film's selectivity. This method's transition states missed our check against measurements: r²SCAN+rVV10 put 18 of 19, mostly of small molecules on silicon and metals, lower against the gas than experiments do, and was off by 0.38 eV on average (76% of their mean size, or 3.7 decades in a rate at 250 °C), and rev-vdW-DF2 by 0.30 eV (59%). A second check judged r²SCAN+rVV10's mean errors by pass marks that we fixed beforehand. Its measurements are mostly of small molecules, and its desorptions mostly of weakly bound ones, near 200 K. The 55 free-energy barriers to desorption from metals were 22% off, mostly too high, which passes, but is no better than guessing one value for all (rev-vdW-DF2 was 30% off, mostly too low, and misses). Without Au and Ag r²SCAN+rVV10's error is 32%, which would miss. The 31 on bare oxides and graphite were 18% off, which passes (rev-vdW-DF2 was 29% off, and misses). The 20 prefactors of desorption were 1.5 decades off, mostly too high, which only just passes, but is no better than guessing one value for all. The 16 free-energy barriers to a first reaction on metals were 26% off, mostly too low, which misses (rev-vdW-DF2 was 26% off, mostly too low, and misses). The 14 free-energy barriers to a layer's decomposition on metals were 51% off, mostly too high, which misses, and is no better than guessing one value for all (rev-vdW-DF2 was 50% off, and misses). The worst was four times too high, in a perfect layer that left its fragments no free site, and 3 more layers gave no value. The 10 chances that a precursor reacts at a collision were 4.2 decades off, too high in 8, which misses, and is no better than guessing one value for all (rev-vdW-DF2 was 4.0 decades off, too high in 8, and misses). About half of those references are our estimates from the dose that saturates a face, whereas the calculation is for its best site. The 12 chances that H₂ or CH₄ reacts at a collision with a metal were 1.6 decades off, too high in 12, which passes (rev-vdW-DF2 was 1.0 decades off, too high in 10, and passes). The 43 full layers' densities were 27% off, which misses. On metals the outcome was right for 42 of 43 molecules that react on heating, and 18 of 27 that leave whole, which misses. Another 5 of its slowest cases hadn't ended. No rate was checked for a precursor of Mo, Ru or Hf, on a native oxide, or for any precursor on a layer.", "definitions": "Energies are electronic ones, in eV, with no zero-point term. A binding energy, a top and a reaction energy count from the surface and the molecule apart, and are negative where they lie lower. A reaction's top is its highest saddle, or what stands in for one, and its products may lie higher still. Its barrier is that top above the whole molecule's bound state, as it's given. No barrier was searched between that state and the gas or a path's start, so the desorption barrier is taken as the binding's size. A reaction's values are those of the site where its path was followed, and its product may lie lower at another. A table of the fastest reaction's rates takes each method's own fastest at each temperature. But on a layer each reaction's way in from the gas was followed too, and gives the top where it's the harder step. A layer's loss counts from the intact layer, with any co-reactant apart. It's that of one of the better-held molecules, so a weaker one may go sooner, and the last ones later. A method that has no value for it is given r²SCAN+rVV10's in the fates. Those and the uptakes are a freshly dosed layer's, before any co-reactant. A star marks what is bound to the surface, and ·H a molecule or ligand that has taken up a hydrogen.", "rates": {"about": "Rates are by transition-state theory, from each named method's energies on r²SCAN+rVV10's structures, with a value for each temperature. The spread is the range of the methods' logarithms. rev-vdW-DF2 and optB88-vdW are close kin, so their agreement shows little. Gases are ideal, with their translation, rigid rotation, symmetry number and spin. Calculated vibrations are r²SCAN+rVV10's harmonic ones, of the whole molecule and of the surface's light atoms that it engages. A small imaginary one counts as real, and any under 50 cm⁻¹ is raised to that. Vibrations from the clean face are r²SCAN+rVV10's harmonic ones for the same sort of state without the inhibitor, so they leave out any entropy that crowding takes. Estimated vibrations come from a rule of ours, which turns a gas's rigid motions into soft vibrations and is fitted to calculated ones, so their prefactors are only typical ones. On 919 calculated states, most of them outside that fit, it misses the free energy's thermal part by 12% on average (about 13-fold in a rate at 280 °C), and by far more with bulky ligands, so it's shifted to match a like calculated state where there is one. Every site is taken to cover 0.2 nm², to match the calculated one, to ignore its neighbours and to trap each molecule that strikes it while it's empty. Desorption follows from that by detailed balance. “At once” marks a constant over kT/h, about 10¹³ s⁻¹, where this theory fails and no spread is given. A reaction's rate is how fast an unreacted site is converted for good, if that were its only reaction. A product can fall back until its by-product leaves, or until a further step uses it up, which is assumed to take a second. Only the time that a site spends unreacted is counted, so a rate can exceed that step's. A reaction with no barrier, whose product lies below the bound molecule, is taken straight from the gas, with no wait as that molecule, so its rate is an upper limit. A layer's group that leaves as a molecule counts as lost only once it's in the gas. The rate includes the wait for a molecule, so it can't exceed the collisions, and methods that all reach that limit may still differ on the barrier. Tunnelling, other conformers and a weakly bound molecule's free gliding are left out, so the spread isn't the whole error. These are single steps on an ideal face, and not rates of growth.", "celsius": [250, 400, 550], "pressures_Pa": {"inhibitor": 100, "co-reactant": 100}}, "surfaces": {"oxidised W": {"is": "amorphous WO₃ with 4.1 OH per nm² (a model of tungsten's native oxide)", "note": "This is one patch of 1.5 nm² of one glass, whose sites differ from each other and from other patches'. All of its W is W(VI), where a real native oxide has lower oxides and the metal beneath it, which can take or give electrons.", "slab's_band_edges_from_the_vacuum_eV": {"r²SCAN+rVV10": {"highest_filled": -8.19, "lowest_empty": -5.36}, "HSE06-D3(BJ)": {"highest_filled": -8.97, "lowest_empty": -5.14}}}, "HfO₂": {"is": "amorphous HfO₂ with 6.7 OH per nm²", "note": "This is one patch of 1.2 nm² of one glass, whose sites differ from each other and from other patches'.", "slab's_band_edges_from_the_vacuum_eV": {"r²SCAN+rVV10": {"highest_filled": -5.69, "lowest_empty": -1.4}, "HSE06-D3(BJ)": {"highest_filled": -6.39, "lowest_empty": -1.07}}}}, "precursor_on_the_clean_surfaces": {"oxidised W": {"cell": "1.46 nm², 105 atoms before the gas, 1×1 k-points and 540 eV", "doubts": ["Some of these results are doubtful; see the notes after them."], "whole_molecule": {"held_by": "1 bond between its Mo and the face's O and 2 hydrogen bonds between its Cl and the face's H", "shortest_distances_Å": {"its Mo to the face's O": 2.43, "its Cl to the face's H": 2.55}, "bader_charge_of_the_bound_molecule_e": 0.0, "binding_energy_eV": {"r²SCAN+rVV10": -0.76, "rev-vdW-DF2": -0.54, "optB88-vdW": -0.76, "HSE06-D3(BJ)": -0.87, "ωB97M-V": -0.83, "spread": "0.33 eV (43%)"}, "vibrations": "calculated", "desorption": {"log10_prefactor_per_second_at_400_C": 16.7, "log10_rate_constant_per_second": {"r²SCAN+rVV10": [10.7, 12.1, 12.9], "rev-vdW-DF2": [12.8, "at once", "at once"], "optB88-vdW": [10.7, 12.1, 12.9], "HSE06-D3(BJ)": [9.6, 11.2, 12.2], "ωB97M-V": [11.6, 12.5]}}}, "fastest_reaction_by_r²SCAN+rVV10_at_400_C": {"equation": "O–H* + MoO₂Cl₂ → O–MoO₂Cl* + HCl", "doubts": ["Some of these results are doubtful; see the notes after them."], "sort": "exchange of its Cl with the face's O–H", "lengths_at_its_top_Å": {"O–H, parting": 1.25, "O–H, forming": 1.17, "O–Mo, forming": 2.28}, "reaction_energy_with_the_by_product_in_the_gas_eV": {"r²SCAN+rVV10": 0.01, "rev-vdW-DF2": 0.1, "optB88-vdW": -0.04, "HSE06-D3(BJ)": -0.15, "ωB97M-V": -0.04, "spread": "0.25 eV"}, "the_same_with_the_product_settled_to_a_lower_form_which_the_rates_do_not_use_eV": {"r²SCAN+rVV10": -0.16, "rev-vdW-DF2": -0.02, "optB88-vdW": -0.15, "HSE06-D3(BJ)": -0.28, "ωB97M-V": -0.26, "spread": "0.26 eV (162%)"}, "desorption_barrier_of_the_by_product_eV": {"r²SCAN+rVV10": 0.44, "rev-vdW-DF2": 0.37, "optB88-vdW": 0.43, "HSE06-D3(BJ)": 0.39, "ωB97M-V": 0.36, "spread": "0.08 eV (18%)"}, "vibrations": "calculated", "log10_prefactor_per_second_at_400_C": 12.0, "notes_on_the_results": {"doubts": ["Its top is that of an earlier step, on the one way that DFT traced back from its path's start, and another way might be lower."]}}, "other_reactions": [{"equation": "O–H* + MoO₂Cl₂ → O–MoOCl₂(OH)*", "r²SCAN+rVV10": {"reaction_energy_eV": -0.85}, "notes_on_the_results": {"doubts": ["At 400 °C its product mostly falls back."]}}, {"equation": "MoO₂Cl₂ → MoO₂Cl* + Cl*", "doubts": ["Some of these results are doubtful; see the notes after them."], "r²SCAN+rVV10": {"reaction_energy_eV": -0.58}, "notes_on_the_results": {"doubts": ["At 400 °C its product mostly falls back.", "Its saddle is very loose, or another motion's."]}}], "notes_on_the_results": {"doubts": ["D3's coefficients for W switch near these structures, by a step of about 0.13 eV for each such atom, so HSE06-D3(BJ)'s values are less sure."]}}, "HfO₂": {"cell": "1.19 nm², 105 atoms before the gas, 1×1 k-points and 540 eV", "doubts": ["Some of these results are doubtful; see the notes after them."], "whole_molecule": {"held_by": "2 bonds between its Mo and the face's O, 1 bond between its O and the face's Hf, 1 hydrogen bond between its Cl and the face's H and 1 hydrogen bond between its O and the face's H", "shortest_distances_Å": {"its Mo to the face's O": 2.07, "its O to the face's Hf": 2.21, "its Cl to the face's H": 2.14}, "its_most_stretched_bond": "Mo–Cl, by 9%", "bader_charge_of_the_bound_molecule_e": -0.22, "binding_energy_eV": {"r²SCAN+rVV10": -1.92, "rev-vdW-DF2": -1.5, "optB88-vdW": -1.7, "HSE06-D3(BJ)": -1.88, "ωB97M-V": -1.86, "spread": "0.42 eV (22%)"}, "vibrations": "calculated", "desorption": {"log10_prefactor_per_second_at_400_C": 18.1, "log10_rate_constant_per_second": {"r²SCAN+rVV10": [0.8, 4.7, 7.1], "rev-vdW-DF2": [4.8, 7.8, 9.7], "optB88-vdW": [3.0, 6.4, 8.5], "HSE06-D3(BJ)": [1.3, 5.0, 7.4], "ωB97M-V": [1.4, 5.1, 7.5], "spread": [4.0, 3.1, 2.6]}}}, "fastest_reaction_by_r²SCAN+rVV10_at_400_C": {"equation": "O–H* + MoO₂Cl₂ → O–MoO₂Cl* + HCl", "doubts": ["Some of these results are doubtful; see the notes after them."], "sort": "exchange of its Cl with the face's O–H", "lengths_at_its_top_Å": {"O–H, parting": 1.37, "H–Cl, forming": 1.44, "Mo–O, forming": 1.89}, "reaction_energy_with_the_by_product_in_the_gas_eV": {"r²SCAN+rVV10": -1.02, "rev-vdW-DF2": -0.77, "optB88-vdW": -0.89, "HSE06-D3(BJ)": -1.1, "ωB97M-V": -1.01, "spread": "0.33 eV (32%)"}, "the_same_with_the_product_settled_to_a_lower_form_which_the_rates_do_not_use_eV": {"r²SCAN+rVV10": -1.22, "rev-vdW-DF2": -0.93, "optB88-vdW": -1.05, "HSE06-D3(BJ)": -1.31, "ωB97M-V": -1.21, "spread": "0.38 eV (31%)"}, "desorption_barrier_of_the_by_product_eV": {"r²SCAN+rVV10": 0.36, "rev-vdW-DF2": 0.33, "optB88-vdW": 0.36, "HSE06-D3(BJ)": 0.38, "ωB97M-V": 0.28, "spread": "0.10 eV (28%)"}, "vibrations": "calculated", "log10_prefactor_per_second_at_400_C": 12.4, "notes_on_the_results": {"doubts": ["An approximate top stands in for its transition state, so its rate is rough.", "Its top is a saddle that a separate search of ours found, and wasn't converged again here."]}}, "other_reactions": [{"equation": "MoO₂Cl₂ → MoO₂Cl* + Cl*", "doubts": ["Some of these results are doubtful; see the notes after them."], "r²SCAN+rVV10": {"reaction_energy_eV": -1.87}, "notes_on_the_results": {"doubts": ["At 400 °C its product mostly falls back.", "One of its bonds parts where no saddle was located, so its saddle is that of another stage.", "Its saddle is very loose, or another motion's."]}}, {"equation": "O–H* + MoO₂Cl₂ → O–MoOCl₂(OH)*", "doubts": ["Some of these results are doubtful; see the notes after them."], "r²SCAN+rVV10": {"reaction_energy_eV": -1.96}, "notes_on_the_results": {"doubts": ["At 400 °C its product mostly falls back.", "Its reaction energy is that of a lower form of the product, to which no way was calculated."]}}], "notes_on_the_results": {"doubts": ["D3's coefficients for Mo switch near these structures, by a step of about 0.09 eV for each such atom, so HSE06-D3(BJ)'s values are less sure."]}}}, "inhibitor_on_the_clean_surfaces": {"oxidised W": {"cell": "1.46 nm², 105 atoms before the gas, 1×1 k-points and 540 eV", "doubts": ["Some of these results are doubtful; see the notes after them."], "whole_molecule": {"held_by": "2 hydrogen bonds between its O and the face's H, 2 hydrogen bonds between its H and the face's O and 1 hydrogen bond between its P and the face's H", "shortest_distances_Å": {"its O to the face's H": 1.35, "its H to the face's O": 1.68, "its P to the face's H": 2.57}, "its_most_stretched_bond": "O–H, by 3%", "bader_charge_of_the_bound_molecule_e": 0.07, "binding_energy_eV": {"r²SCAN+rVV10": -1.66, "rev-vdW-DF2": -1.57, "optB88-vdW": -1.75, "HSE06-D3(BJ)": -1.62, "ωB97M-V": -1.56, "spread": "0.19 eV (11%)"}, "vibrations": "calculated", "desorption": {"log10_prefactor_per_second_at_400_C": 19.7, "log10_rate_constant_per_second": {"r²SCAN+rVV10": [4.0, 7.5, 9.7], "rev-vdW-DF2": [4.8, 8.1, 10.2], "optB88-vdW": [3.1, 6.8, 9.2], "HSE06-D3(BJ)": [4.3, 7.8, 9.9], "ωB97M-V": [4.9, 8.2, 10.3], "spread": [1.8, 1.4, 1.1]}}}, "fastest_reaction_by_r²SCAN+rVV10_at_400_C": {"equation": "OH* + BuPO₃H₂ → O₂P(OH)Bu* + H₂O", "doubts": ["Some of these results are doubtful; see the notes after them."], "sort": "condensation of its O–H with the face's O–H group", "lengths_at_its_top_Å": {"O–H, parting": 1.23, "H–O, forming": 1.18, "W–O, forming": 2.08}, "vibrations": "calculated and estimated", "log10_prefactor_per_second_at_400_C": 12.1, "notes_on_the_results": {"doubts": ["A constrained structure stands in for its transition state, so its rate is rough."]}}, "other_reactions": [{"equation": "BuPO₃H₂ → PC₄H₁₁O₃(H)*, with what it took from the face in brackets", "notes_on_the_results": {"doubts": ["No barrier was found.", "At 400 °C its product mostly falls back."]}}, {"equation": "BuPO₃H₂ → O₂P(OH)Bu* + H*, by O–H scission", "doubts": ["Some of these results are doubtful; see the notes after them."], "notes_on_the_results": {"doubts": ["At 400 °C its product mostly falls back.", "Another proposed path, which might be lower, came to nothing in DFT.", "Its product is only a shoulder just past the saddle, and no settled form of it was found."]}}], "notes_on_the_results": {"doubts": ["D3's coefficients for W switch near these structures, by a step of about 0.13 eV for each such atom, so HSE06-D3(BJ)'s values are less sure."]}}, "HfO₂": {"cell": "1.19 nm², 105 atoms before the gas, 1×1 k-points and 540 eV", "whole_molecule": {"held_by": "1 bond between its O and the face's Hf and 2 hydrogen bonds between its H and the face's O", "shortest_distances_Å": {"its O to the face's Hf": 2.17, "its H to the face's O": 1.44}, "its_most_stretched_bond": "O–H, by 10%", "bader_charge_of_the_bound_molecule_e": -0.06, "binding_energy_eV": {"r²SCAN+rVV10": -2.2, "rev-vdW-DF2": -1.91, "optB88-vdW": -2.15, "HSE06-D3(BJ)": -2.32, "ωB97M-V": -2.15, "spread": "0.41 eV (19%)"}, "vibrations": "calculated", "desorption": {"log10_prefactor_per_second_at_400_C": 20.7, "log10_rate_constant_per_second": {"r²SCAN+rVV10": [-0.3, 4.4, 7.3], "rev-vdW-DF2": [6.5, 9.1], "optB88-vdW": [0.1, 4.7, 7.6], "HSE06-D3(BJ)": [-1.5, 3.4, 6.6], "ωB97M-V": [0.2, 4.8, 7.6]}}}, "fastest_reaction_by_r²SCAN+rVV10_at_400_C": {"equation": "OH* + BuPO₃H₂ → O₂P(OH)Bu* + H₂O", "doubts": ["Some of these results are doubtful; see the notes after them."], "sort": "condensation of its O–H with the face's O–H group", "lengths_at_its_top_Å": {"O–H, parting": 1.61, "H–O, forming": 0.99, "Hf–O, forming": 2.83}, "vibrations": "calculated and estimated", "log10_prefactor_per_second_at_400_C": 12.7, "notes_on_the_results": {"doubts": ["Another proposed path, which might be lower, came to nothing in DFT.", "One of its bonds parts where no saddle was located, so its saddle is that of another stage."]}}, "other_reactions": [{"equation": "BuPO₃H₂ → PC₄H₁₀O₃* + H*", "notes_on_the_results": {"doubts": ["No barrier was found.", "At 400 °C its product mostly falls back."]}}, {"equation": "BuPO₃H₂ → O₂P(OH)Bu* + H*, by O–H scission", "doubts": ["Some of these results are doubtful; see the notes after them."], "notes_on_the_results": {"doubts": ["At 400 °C its product mostly falls back.", "Another proposed path, which might be lower, came to nothing in DFT."]}}]}}, "inhibitor_layers": {"oxidised W": {"form": "a layer of PC₄H₁₀O₃ from BuPO₃H₂, held by O–W bonds, in place of some of the face's OH (BuPO₃H₂ + OH* → PC₄H₁₀O₃* + H₂O)", "doubts": ["Some of these results are doubtful; see the notes after them."], "molecules_in_the_cell": 2, "molecules_per_nm2": 1.4, "height_Å": 3.4, "bonds_to_the_face": {"O–W": {"for_each_molecule": 1.0, "mean_Å": 1.94}}, "hydrogen_bonds": {"the face's O–H to its O": {"for_each_molecule": 1.5, "mean_Å": 1.56}, "its O–H to the face's O": {"for_each_molecule": 1.0, "mean_Å": 1.88}}, "share_of_the_face_hidden_from_above": 0.56, "widest_opening_from_above_Å": 5.3, "widest_opening_with_one_missing_Å": 8.0, "face's_protons_left_in_the_cell": {"O–H": 4}, "energy_of_adding_the_first_eV": {"r²SCAN+rVV10": -1.2, "rev-vdW-DF2": -1.11, "optB88-vdW": -1.31, "HSE06-D3(BJ)": -1.25, "ωB97M-V": -1.2, "spread": "0.20 eV (17%)"}, "loss_by_heat": {"equation": "C₄H₁₀O₃P* + H* → BuPO₃H₂", "doubts": ["Some of these results are doubtful; see the notes after them."], "note": "In r²SCAN+rVV10 its top is crossed far faster than this, and the rate is set by the escape of what leaves.", "reaction_energy_with_the_by_product_in_the_gas_eV": {"r²SCAN+rVV10": 2.6, "rev-vdW-DF2": 2.37, "optB88-vdW": 2.67, "HSE06-D3(BJ)": 2.63, "ωB97M-V": 2.66, "spread": "0.30 eV (12%)"}, "vibrations": "calculated", "notes_on_the_results": {"doubts": ["D3's coefficients for W switch near these structures, by a step of about 0.13 eV for each such atom, so HSE06-D3(BJ)'s values are less sure."]}}, "loss_by_H₂": {"equation": "C₄H₁₀O₃P* + H₂ → BuPO₃H₂ + H*", "doubts": ["Some of these results are doubtful; see the notes after them."], "reaction_energy_with_the_by_product_in_the_gas_eV": {"r²SCAN+rVV10": 2.51, "rev-vdW-DF2": 2.35, "optB88-vdW": 2.65, "HSE06-D3(BJ)": 2.29, "ωB97M-V": 2.27, "spread": "0.38 eV (15%)"}, "vibrations": "calculated", "notes_on_the_results": {"doubts": ["Another proposed path, which might be lower, came to nothing in DFT.", "D3's coefficients for W switch near these structures, by a step of about 0.13 eV for each such atom, so HSE06-D3(BJ)'s values are less sure."]}}, "notes_on_the_results": {"doubts": ["The layer that we call full hides 56% of the face, not counting the face's own groups, and has an opening 5.3 Å wide. One more molecule can be added, and only our criterion on its energy stops the layer there.", "D3's coefficients for W switch near these structures, by a step of about 0.13 eV for each such atom, so HSE06-D3(BJ)'s values are less sure."]}}, "HfO₂": {"form": "a layer of PC₄H₁₀O₃ from BuPO₃H₂, held by O–Hf bonds, in place of some of the face's OH (BuPO₃H₂ + OH* → PC₄H₁₀O₃* + H₂O)", "doubts": ["Some of these results are doubtful; see the notes after them."], "molecules_in_the_cell": 4, "molecules_per_nm2": 3.3, "height_Å": 5.4, "bonds_to_the_face": {"O–Hf": {"for_each_molecule": 2.0, "mean_Å": 2.19}}, "hydrogen_bonds": {"the face's O–H to its O": {"for_each_molecule": 0.5, "mean_Å": 2.08}, "its O–H to the face's O": {"for_each_molecule": 0.5, "mean_Å": 1.73}}, "share_of_the_face_hidden_from_above": 0.93, "widest_opening_from_above_Å": 1.6, "widest_opening_with_one_missing_Å": 3.3, "face's_protons_left_in_the_cell": {"O–H": 4}, "energy_of_adding_the_first_eV": {"r²SCAN+rVV10": -2.15, "rev-vdW-DF2": -1.81, "optB88-vdW": -2.03, "HSE06-D3(BJ)": -2.25, "ωB97M-V": -2.28, "spread": "0.47 eV (22%)"}, "loss_by_heat": {"equation": "C₄H₁₀O₃P* + H* → BuPO₃H₂", "doubts": ["Some of these results are doubtful; see the notes after them."], "note": "In r²SCAN+rVV10 its top is crossed far faster than this, and the rate is set by the escape of what leaves.", "reaction_energy_with_the_by_product_in_the_gas_eV": {"r²SCAN+rVV10": 4.0, "rev-vdW-DF2": 3.52, "optB88-vdW": 3.91, "HSE06-D3(BJ)": 4.0, "ωB97M-V": 4.18, "spread": "0.66 eV (16%)"}, "vibrations": "calculated and estimated", "notes_on_the_results": {"doubts": ["Its top has no imaginary vibration among the atoms that were moved, so it's very flat, or needs more of the face to move.", "The layer is crowded, in that its weakest molecule gains up to 0.8 eV less than a lone one in r²SCAN+rVV10. Any one molecule's loss can relieve that, so a fast loss may only thin the layer."]}}, "loss_by_H₂": {"equation": "C₄H₁₀O₃P* + H₂ → BuPO₃H₂ + H*", "doubts": ["Some of these results are doubtful; see the notes after them."], "reaction_energy_with_the_by_product_in_the_gas_eV": {"r²SCAN+rVV10": 3.77, "rev-vdW-DF2": 3.45, "optB88-vdW": 3.79, "HSE06-D3(BJ)": 3.72, "ωB97M-V": 3.8, "spread": "0.35 eV (9%)"}, "vibrations": "calculated", "notes_on_the_results": {"doubts": ["The layer is crowded, in that its weakest molecule gains up to 0.8 eV less than a lone one in r²SCAN+rVV10. Any one molecule's loss can relieve that, so a fast loss may only thin the layer."]}}, "notes_on_the_results": {"doubts": ["A proton moved as the first molecule relaxed, so that its energy is that of PC₄H₉O₃, and not quite its equation's.", "Its first molecule's energy is -2.15 eV in r²SCAN+rVV10, where the separate calculation of its reactions on the clean face gave -1.65, at another site or in another pose or cell."]}}}, "precursor_on_a_full_layer": {"oxidised W": {"note": "These take the layer as given, though r²SCAN+rVV10 doesn't show it to stay at 400 or 550 °C.", "cell": "1.46 nm², with 137 atoms in the slab and its layer, 1×1 k-points and a cutoff of 540 eV", "doubts": ["Some of these results are doubtful; see the notes after them."], "not_searched": ["The clean face's reaction MoO₂Cl₂ → MoO₂Cl* + Cl* wasn't searched here.", "The clean face's reaction O–H* + MoO₂Cl₂ → O–MoOCl₂(OH)* wasn't searched here."], "whole_molecule": {"held_by": "bonding of its Mo to the face's O, bonding of its O to the face's W and hydrogen bonding of its Cl to the face's H", "shortest_distances_Å": {"its Cl to the face's H": 1.99, "its O to the face's W": 2.2, "its Mo to the face's O": 2.03}, "height_of_its_Mo_above_the_undisturbed_layer's_highest_heavy_atom_Å": -1.6, "bader_charge_of_the_bound_molecule_e": -0.1, "binding_energy_eV": {"r²SCAN+rVV10": -0.82, "rev-vdW-DF2": -0.58, "optB88-vdW": -0.83, "HSE06-D3(BJ)": -0.82, "ωB97M-V": -0.7, "spread": "0.25 eV (30%)"}, "vibrations": "estimated", "desorption": {"log10_prefactor_per_second_at_400_C": 18.0, "log10_rate_constant_per_second": {"r²SCAN+rVV10": [11.2, 12.8, "at once"], "rev-vdW-DF2": ["at once", "at once", "at once"], "optB88-vdW": [11.1, 12.7, "at once"], "HSE06-D3(BJ)": [11.2, 12.8, "at once"], "ωB97M-V": [12.4, "at once", "at once"]}}}, "fastest_reaction_by_r²SCAN+rVV10_at_400_C": {"equation": "O–H* + MoO₂Cl₂ → O–MoO₂Cl* + HCl", "doubts": ["Some of these results are doubtful; see the notes after them."], "sort": "exchange of its Cl with the face's O–H", "lengths_at_its_top_Å": {"O–H, parting": 1.52, "H–Cl, forming": 1.35, "Mo–O, forming": 1.79}, "reaction_energy_with_the_by_product_in_the_gas_eV": {"r²SCAN+rVV10": 0.01, "rev-vdW-DF2": 0.14, "optB88-vdW": -0.04, "HSE06-D3(BJ)": -0.01, "ωB97M-V": 0.08, "spread": "0.18 eV"}, "desorption_barrier_of_the_by_product_eV": {"r²SCAN+rVV10": 0.45, "rev-vdW-DF2": 0.42, "optB88-vdW": 0.49, "HSE06-D3(BJ)": 0.44, "ωB97M-V": 0.41, "spread": "0.08 eV (18%)"}, "vibrations": "calculated and from the clean face and estimated", "log10_prefactor_per_second_at_400_C": 13.2, "notes_on_the_results": {"doubts": ["Its saddle wasn't followed down to the reactants and the products.", "Other bonds changed too, or an inhibitor was pushed up, and the energies include that."]}}, "other_reactions": [{"equation": "[C₄H₉O₃P]H* + MoO₂Cl₂ → [C₄H₉O₃P]MoO₂Cl* + HCl, where the inhibitor's group is in square brackets", "doubts": ["Some of these results are doubtful; see the notes after them."], "r²SCAN+rVV10": {"reaction_energy_with_the_by_product_in_the_gas_eV": -0.12}, "notes_on_the_results": {"doubts": ["Other bonds changed too, or an inhibitor was pushed up, and the energies include that."]}}], "notes_on_the_results": {"doubts": ["A proton of the surface has already moved in the bound state, from which no path was searched, so a barrier from it is an upper limit, and a rate that waits on it a lower one.", "Other bonds changed too, or an inhibitor was pushed up, and the energies include that.", "D3's coefficients for W switch near these structures, by a step of about 0.13 eV for each such atom, so HSE06-D3(BJ)'s values are less sure."]}}, "HfO₂": {"cell": "1.19 nm², with 169 atoms in the slab and its layer, 1×1 k-points and a cutoff of 540 eV", "doubts": ["Some of these results are doubtful; see the notes after them."], "not_searched": ["The clean face's reaction O–H* + MoO₂Cl₂ → O–MoOCl₂(OH)* wasn't searched here."], "whole_molecule": {"held_by": "bonding of its Mo to an inhibitor's O and hydrogen bonding of its O to an inhibitor's H", "shortest_distances_Å": {"its O to an inhibitor's H": 2.0, "its Mo to an inhibitor's O": 2.16}, "height_of_its_Mo_above_the_undisturbed_layer's_highest_heavy_atom_Å": -1.2, "bader_charge_of_the_bound_molecule_e": -0.13, "binding_energy_eV": {"r²SCAN+rVV10": -0.76, "rev-vdW-DF2": -0.51, "optB88-vdW": -0.77, "HSE06-D3(BJ)": -0.82, "ωB97M-V": -0.84, "spread": "0.33 eV (43%)"}, "vibrations": "estimated", "desorption": {"log10_prefactor_per_second_at_400_C": 17.8, "log10_rate_constant_per_second": {"r²SCAN+rVV10": [11.2, 12.7, "at once"], "rev-vdW-DF2": ["at once", "at once", "at once"], "optB88-vdW": [11.1, 12.6, "at once"], "HSE06-D3(BJ)": [10.7, 12.3, "at once"], "ωB97M-V": [10.5, 12.1, 13.2]}}}, "fastest_reaction_by_r²SCAN+rVV10_at_400_C": {"equation": "[C₄H₉O₃P]H* + MoO₂Cl₂ → [C₄H₉O₃P]MoO₂Cl* + HCl, where the inhibitor's group is in square brackets", "doubts": ["Some of these results are doubtful; see the notes after them."], "sort": "an attack at the inhibitor's own O–H", "lengths_at_its_top_Å": {"O–H, parting": 1.25, "H–Cl, forming": 1.52, "Mo–O, forming": 2.15}, "reaction_energy_with_the_by_product_in_the_gas_eV": {"r²SCAN+rVV10": -0.01, "rev-vdW-DF2": 0.14, "optB88-vdW": -0.05, "HSE06-D3(BJ)": -0.13, "ωB97M-V": -0.23, "spread": "0.37 eV"}, "desorption_barrier_of_the_by_product_eV": {"r²SCAN+rVV10": 0.31, "rev-vdW-DF2": 0.29, "optB88-vdW": 0.34, "HSE06-D3(BJ)": 0.31, "ωB97M-V": 0.26, "spread": "0.08 eV (26%)"}, "vibrations": "calculated and estimated", "log10_prefactor_per_second_at_400_C": 13.3, "notes_on_the_results": {"doubts": ["Its saddle wasn't followed down to the reactants and the products."]}}, "other_reactions": [{"equation": "O–H* + MoO₂Cl₂ → O–MoO₂Cl* + HCl"}, {"equation": "MoO₂Cl₂ → MoO₂Cl* + Cl*", "doubts": ["Some of these results are doubtful; see the notes after them."], "notes_on_the_results": {"doubts": ["At 400 °C its product mostly falls back.", "Its saddle wasn't followed down to the reactants and the products.", "Other bonds changed too, or an inhibitor was pushed up, and the energies include that."]}}], "notes_on_the_results": {"doubts": ["A proton of the surface has already moved in the bound state, from which no path was searched, so a barrier from it is an upper limit, and a rate that waits on it a lower one.", "The search met a form of the layer that lies 0.42 eV below the one that it was given, and its energies count from that.", "Other bonds changed too, or an inhibitor was pushed up, and the energies include that.", "D3's coefficients for Mo switch near these structures, by a step of about 0.13 eV for each such atom, so HSE06-D3(BJ)'s values are less sure."]}}}, "precursor_on_a_layer_with_one_molecule_missing": {"HfO₂": {"cell": "1.19 nm², with 153 atoms in the slab and its layer, 1×1 k-points and a cutoff of 540 eV", "doubts": ["Some of these results are doubtful; see the notes after them."], "not_searched": ["The clean face's reaction O–H* + MoO₂Cl₂ → O–MoOCl₂(OH)* wasn't searched here."], "whole_molecule": {"held_by": "bonding of its Mo to an inhibitor's O, bonding of its Mo to the face's O and hydrogen bonding of its Cl to an inhibitor's H", "shortest_distances_Å": {"its Cl to an inhibitor's H": 2.14, "its Mo to the face's O": 2.49, "its Mo to an inhibitor's O": 2.18}, "height_of_its_Mo_above_the_undisturbed_layer's_highest_heavy_atom_Å": -2.3, "bader_charge_of_the_bound_molecule_e": -0.11, "binding_energy_eV": {"r²SCAN+rVV10": -1.1, "rev-vdW-DF2": -0.83, "optB88-vdW": -1.07, "HSE06-D3(BJ)": -1.26, "spread": "0.43 eV (39%)"}, "vibrations": "estimated", "desorption": {"log10_prefactor_per_second_at_400_C": 18.1, "log10_rate_constant_per_second": {"r²SCAN+rVV10": [8.1, 10.4, 11.8], "rev-vdW-DF2": [10.8, 12.4, "at once"], "optB88-vdW": [8.4, 10.6, 12.0], "HSE06-D3(BJ)": [6.6, 9.2, 10.8], "spread": [4.2, 3.2, null]}}}, "fastest_reaction_by_r²SCAN+rVV10_at_400_C": {"equation": "O–H* + MoO₂Cl₂ → O–MoO₂Cl* + HCl", "sort": "exchange of its Cl with the face's O–H", "lengths_at_its_top_Å": {"O–H, parting": 1.49, "H–Cl, forming": 1.4, "Mo–O, forming": 2.02}, "reaction_energy_with_the_by_product_in_the_gas_eV": {"r²SCAN+rVV10": -0.47, "rev-vdW-DF2": -0.29, "optB88-vdW": -0.45, "HSE06-D3(BJ)": -0.63, "spread": "0.34 eV (72%)"}, "desorption_barrier_of_the_by_product_eV": "The products lie under 0.1 eV higher apart than where the path ended, which may be a strained state.", "vibrations": "calculated and from the clean face and estimated", "log10_prefactor_per_second_at_400_C": 13.2}, "other_reactions": [{"equation": "MoO₂Cl₂ → MoO₂Cl* + Cl*", "r²SCAN+rVV10": {"reaction_energy_eV": -1.14}, "notes_on_the_results": {"doubts": ["At 400 °C its product mostly falls back."]}}, {"equation": "[C₄H₉O₃P]H* + MoO₂Cl₂ → [C₄H₉O₃P]MoOCl₂(OH)*, where the inhibitor's group is in square brackets", "r²SCAN+rVV10": {"reaction_energy_eV": -0.92}, "notes_on_the_results": {"doubts": ["At 400 °C its product mostly falls back."]}}], "notes_on_the_results": {"doubts": ["D3's coefficients for Mo switch near these structures, by a step of about 0.11 eV for each such atom, so HSE06-D3(BJ)'s values are less sure."]}}}, "comparison": {"about": "These are calculated steps on ideal slabs, and no forecast of whether or where a film grows, even where the methods agree. A rule that we built on such steps called 22 of 50 published cases of selective deposition rightly (44%), where always saying “no selectivity” gets 25. What follows comes from the same states as the rates above. The precursor's uptake is how often an empty site gains it for at least a second. Where the bound molecule stays that long, every collision is assumed to count, less any that a calculated saddle before that state turns back. Otherwise it's the collisions times the chance of its likeliest reaction that leaves its central atom there. It has a range where a product can fall back or carry that atom off, or where the whole molecule, if it ignored its neighbours, would fill most sites but leaves within a second, as the further step that uses that state up takes a second or no time. Where r²SCAN+rVV10 has a by-product leave within that second, its calculated exit is the further step, and gives no range. By our own criterion the inhibitor stays where a lone molecule takes the layer's form within 100 s at 100 Pa, and then can't return to the gas within a second. A form that loses an H to a metal, or an acidic one to a bare metallic nitride's N or a metal's adsorbed O (whose hop to the metal is assumed), stays instead unless it's over 0.2 eV uphill in free energy, with that H adsorbed or gone as H₂ at 0.1 Pa, and always where we lack the H's energy. The layer is then taken to be complete, unless heat removes one of its molecules, or takes one over the top of a scission on a metal (other than a β hydrogen's), within a second, which may only thin it, and the precursor then has no rate. Nor has it where a form that wouldn't last crosses such a top, or loses one of two fragments other than H, sooner than it returns to the gas. Otherwise, where no form stays the surface is taken to be clean, though a few molecules may still break there, and where only another form does, whose layer wasn't calculated, the precursor has no rate. A layer is full by our own cut-off on what a further molecule gains, and a missing molecule's site is as it was before the inhibitor came. Further bonds, cross-links and reactions of a molecule's leftover ligands are left out, and only a few sorts of loss were searched. A form that has given off a by-product is assumed not to return, though on a hydroxylated oxide it might, by taking a neighbouring OH's proton.", "the_inhibitor's_fate": {"oxidised W": {"r²SCAN+rVV10": ["stays", "thins or decomposes", "thins or decomposes"], "rev-vdW-DF2": ["stays", "thins or decomposes", "thins or decomposes"], "optB88-vdW": ["stays", "thins or decomposes", "thins or decomposes"], "HSE06-D3(BJ)": ["stays", "thins or decomposes", "thins or decomposes"], "ωB97M-V": ["stays", "thins or decomposes", "thins or decomposes"]}, "HfO₂": {"r²SCAN+rVV10": ["stays", "stays", "stays"], "rev-vdW-DF2": ["stays", "stays", "stays"], "optB88-vdW": ["stays", "stays", "stays"], "HSE06-D3(BJ)": ["stays", "stays", "stays"], "ωB97M-V": ["stays", "stays", "stays"]}}, "log10_of_the_precursor's_uptake_on_oxidised W_over_that_on_HfO₂": {"without the inhibitor": {"r²SCAN+rVV10": ["-2.3 to -0.5", "-2.8 to -1.4", "-3.1 to -1.9"], "rev-vdW-DF2": ["-4.0 to -1.7", "-4.2 to -2.3", "-4.1 to -2.6"], "optB88-vdW": ["-2.4 to -0.6", "-2.9 to -1.4", "-3.2 to -1.9"], "HSE06-D3(BJ)": ["-1.9 to -0.1", "-2.6 to -0.7", "-2.9 to -1.3"], "ωB97M-V": ["-3.1 to -1.9", -3.4, -3.6], "spread": [2.1, 2.7, 2.3]}}, "at_400_C": {"the inhibitor": "By r²SCAN+rVV10, on oxidised W the inhibitor thins or decomposes, and on HfO₂ it stays. On oxidised W the inhibitor's own barrier is rough, as its top is no saddle. On oxidised W heat removes a better-held molecule of the layer in about 10^-2 s (C₄H₁₀O₃P* + H* → BuPO₃H₂, +2.6 eV). What that leaves can differ from the calculated gap. On HfO₂ one more molecule would still lower the free energy, by up to 0.7 eV, so a real layer may be denser, and may block better.", "without the inhibitor": "By r²SCAN+rVV10, on oxidised W the precursor is taken up by reacting (O–H* + MoO₂Cl₂ → O–MoO₂Cl* + HCl), at about 10^1 s⁻¹, or at about 10^3 s⁻¹ if the product of another path (O–H* + MoO₂Cl₂ → O–MoOCl₂(OH)*), which can fall back, is used up at once. On oxidised W that reaction may have an easier way than the one that is given, so the rate may be too low. On HfO₂ the precursor is taken up by reacting (O–H* + MoO₂Cl₂ → O–MoO₂Cl* + HCl), at very roughly 10^4 s⁻¹. On HfO₂ the top is approximate, so the rate is rough. Its calculated uptake is at least tenfold faster on HfO₂ by r²SCAN+rVV10, rev-vdW-DF2, optB88-vdW and ωB97M-V, but left undecided between the two by HSE06-D3(BJ). It's over 1 s⁻¹ on both by r²SCAN+rVV10, optB88-vdW, HSE06-D3(BJ) and ωB97M-V."}}}